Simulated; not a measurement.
{"formula": "RbAg2InBr6", "space_group": "R3", "property": "band gap", "method": {"name": "HSE06, without phonons or spin–orbit coupling, but for the values that name the coupling", "program": "dft", "known_error": "In our tests on 80 compounds of Cu or Ag, HSE06 missed the measured gap by 0.35 eV on average, and was usually too narrow."}, "notes": ["HSE06's band edges were sought on its k-mesh, at points where the ground state's bands lie at or near their edges, and where its own levels pointed to a narrower gap. So a place that symmetry doesn't fix is usually taken from those bands, and is only rough.", "Coordinates of k are in the reciprocal axes of the conventional cell."], "structure": {"cell": {"a": 7.22, "c": 20.091}, "sites": [["Rb", "3a", 0, 0, 0], ["Ag", "3a", 0, 0, 0.1866], ["Ag", "3a", 0, 0, 0.713], ["In", "3a", 0, 0, 0.5269], ["Br", "9b", 0.012, 0.3214, 0.453], ["Br", "9b", 0.0937, 0.7514, 0.2769]], "relaxed_in": "r²SCAN+rVV10", "starting_structure": "a calculated one from the Alexandria database"}, "values": {"band_gap_eV": 2.33, "gap_type": "indirect", "valence_top_at": "near k = (0, 0.03, 0.37)", "conduction_bottom_at": "Γ", "least_direct_gap_eV": 2.38, "least_direct_gap_at": "Γ", "band_gap_with_spin_orbit_eV": 2.29}, "ground_state": {"method": "r²SCAN+rVV10", "program": "dft", "energy_above_hull_meV_per_atom": 51, "band_gap_eV": 1.56, "magnetic_order": "none"}, "notes_on_the_results": {"notes": ["At their nearest, the two edges' k-points lie 0.12 Å⁻¹ apart.", "The gap with spin–orbit coupling is HSE06's, less the 0.04 eV that the coupling takes from the gap in r²SCAN on this structure."]}, "run_times": {"this_property": ["HSE06 single point with band energies (10 atoms, 50 k-points, bands at 3 k-points): 53 s on 16 vCPUs (Intel Xeon).", "r²SCAN single point, 2 runs (10 atoms): 15 s (50 k-points) and 22 s (5×5×5 k-mesh) on 4 vCPUs (Intel Xeon).", "r²SCAN single point with band energies, 3 runs (10 atoms, 50 k-points): from 13 s (bands at 26 k-points) to 27 s (bands at 37 k-points) on 4 vCPUs (Intel Xeon), summing to 63 s.", "r²SCAN+SOC single point with band energies (10 atoms, 50 k-points, with a search for the band edges over many further k-points): 22 s on 16 vCPUs (AMD EPYC).", "Together these used 27 vCPU-minutes.", "Of these, the runs added for a study of the band edges with spin–orbit coupling (methods run: r²SCAN, r²SCAN+SOC) used 13 vCPU-minutes.", "A calculation may also rest on runs that weren't added for it."]}}